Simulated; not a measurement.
{"formula": "FrWCl6", "space_group": "C2/c", "property": "magnetic ground state among collinear orders", "method": {"name": "r²SCAN+U+rVV10 (U = 3 eV on W)", "program": "dft", "known_error": "On oxides and halides with a U in our tests, it told rightly whether a magnet has a net moment or is an antiferromagnet in 158 of 184, missed measured ordered moments by 0.3 μB on average, and gave an order to 10 of 11 that really have none."}, "notes": ["The moments are spins alone, and a site's is that within a sphere whose radius is about 0.4 of its atom's shortest bond. That holds only a third to three quarters of a 4d or 5d ion's spin.", "The values with spin–orbit coupling rest on a further run, with no atom moved and the spins started along c. All the others leave it out.", "Nearly all the compounds of Fr from which the hull is built are copies of like elements' compounds, so a missing competing phase is likelier than usual.", "The magnetic orders were compared without spin–orbit coupling, which is strong on W, and can change which is lowest.", "A U can give moments to a compound with one d electron that really has none, as it does the metal SrVO₃, and VO₂, whose ions really pair."], "caution": "Some of these results are doubtful; see the notes after them.", "structure": {"cell": {"a": 12.092, "b": 6.276, "c": 12.36, "beta": 101.82}, "sites": [["Fr", "4e", 0, 0.1101, 0.25], ["W", "4c", 0.25, 0.25, 0], ["Cl", "8f", 0.081, 0.3905, 0.8997], ["Cl", "8f", 0.1553, 0.0558, 0.5399], ["Cl", "8f", 0.2147, 0.4156, 0.1605]], "relaxed_in": "r²SCAN+U+rVV10 (U = 3 eV on W)", "starting_structure": "a guess, made by putting other elements into another crystal's structure, with its cell estimated from like compounds, by learned potentials and a fit to DFT's volumes"}, "values": {"magnetic_order": "antiferromagnetic", "kind_of_order_is_decided_in_this_method": true, "net_moment_μB_per_formula_unit": 0.0, "site_moments_μB": {"W": [0.64, -0.64]}, "with_spin_orbit": {"sizes_of_spin_moments_μB": {"W": 0.62}}, "without_it_on_the_same_k_points": {"sizes_of_spin_moments_μB": {"W": 0.64}}, "list_of_orders": [{"order": "the ground state's order (spins opposed in none of the W–W pairs at 6.28 Å, none at 6.81 Å and all at 6.93 Å)", "energy_meV_per_magnetic_atom": -0.5}, {"order": "spins opposed in none of the W–W pairs at 6.28 Å, all at 6.81 Å and all at 6.93 Å", "energy_meV_per_magnetic_atom": -0.4}, {"order": "spins opposed in none of the W–W pairs at 6.28 Å, all at 6.81 Å and half at 6.93 Å", "energy_meV_per_magnetic_atom": -0.3}, {"order": "spins opposed in none of the W–W pairs at 6.28 Å, all at 6.81 Å and none at 6.93 Å", "energy_meV_per_magnetic_atom": -0.3}, {"order": "spins opposed in all of the W–W pairs at 6.28 Å, half at 6.81 Å and half at 6.93 Å", "energy_meV_per_magnetic_atom": -0.1}, {"order": "parallel spins", "energy_meV_per_magnetic_atom": 0}]}, "ground_state": {"method": "r²SCAN+U+rVV10", "program": "dft", "energy_above_hull_meV_per_atom": 0}, "notes_on_the_results": {"notes": ["By their coarse meshes of k-points, the list's energies can be several meV off.", "The lowest orders that were compared lie within 1 meV per magnetic atom of each other, so in this method the crystal would order only below about 10 K, if at all, unless other pairs of spins couple more strongly.", "Spins are parallel out to 6.81 Å, and opposed in all of the W–W pairs at 6.93 Å and in all at 7.71 Å. The spins form alternating (001) layers, 6.0 Å apart. With its spins parallel, the net moment is 1.00 μB per formula unit, which counts the spin outside the spheres too.", "This is the lowest state found from nine collinear starts. The list's distances and energies, per W, are from rougher runs with fewer k-points, on the structure relaxed from parallel spins. With the full k-points, and relaxed only where that promised a gain, this state lies 0.5 meV per W below parallel spins. Relaxing this order promised next to no gain, so its structure is the one to which the parallel start relaxed. The list leaves out further states, from −0.2 up.", "The electrons with a U may settle in several states, and this is the lowest that a search found in this cell.", "The gap in r²SCAN+U+rVV10 may be too narrow, but a U on Mo or W can also open a gap in a crystal that is really a metal."]}}